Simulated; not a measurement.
{"fragment": "SiClCH3", "formula": "SiCH3Cl", "face": "TaSi₂(10-12)", "about": "Part of a network of reactions for the thermal atomic layer deposition of TaSi2 on itself. The slab was cut from the crystal at rev-vdW-DF2's lattice (a = 4.800, c = 6.586 Å), and is 7.6 Å thick, with its lowest 52% of atoms held and Si outermost. In rev-vdW-DF2 it had the lowest surface energy of 24 endings of 6 low-index faces that aren't polar, each in its smallest cell, at chemical potentials midway between those of the film's equilibria with its two neighbouring solids. In rev-vdW-DF2's tests of this slab with Cl, CO and an adatom, a finer k-mesh than the energies' moved an energy of adsorption by up to 0.009 eV (0.6%), a wider cell (where the site was the same) by 0.01 eV (0.7%), and more held layers by 0.06 eV (3.8%), where the percentages are of those energies' mean size.", "method": "Plane-wave PAW DFT. rev-vdW-DF2 made the structures and vibrations, from starts that learned potentials proposed, and r²SCAN+rVV10, optB88-vdW and RPBE are single points on those structures. optB88-vdW is close kin to rev-vdW-DF2, so their agreement shows little, and RPBE has no dispersion, so it binds large fragments too weakly. A star marks what is adsorbed. Each fragment is alone in its cell on a clean face, where a film that grows is crowded and rough. Energies are electronic, with no zero-point energy unless they say so. The slab is Ta27Si60, with its lowest 45 atoms held, in a cell of 1.53 nm² by 25 Å, with a dipole correction. Its k-mesh is 2×2 shifted for structures and 3×3 shifted for energies, which are extrapolated from a Gaussian smearing of 0.2 eV. Each energy had a search for lower electronic states. rev-vdW-DF2's also tested for a magnet, and the other methods have spin only where it found one. Free molecules and solids were relaxed in rev-vdW-DF2 too, in cells and meshes of their own, and each method has one cutoff for them and the slab. Atoms count as bonded within 1.22 times the sum of their covalent radii plus 0.1 Å, and hollows of different stacking aren't told apart. Wavenumbers are with the slab held still, so by the reduced mass the stretch of a bond to one of its atoms is too low, by up to about half where that atom is much the lighter.", "search": "The learned potential PET-MAD relaxed 112 starts, which were made by docking it at random sites. It then tried 64 changes to the lowest. Another learned potential relaxed 144 more starts. DFT relaxed 5 of the proposed structures.", "known_errors": ["Against 9 binding energies of H, O and small molecules on Ru, Rh and Ir, derived from measurements, the mean absolute error was 0.33 eV (29% of the mean size) in rev-vdW-DF2, 0.49 (43%) in r²SCAN+rVV10, 0.33 (29%) in optB88-vdW and 0.29 (25%) in RPBE. In rev-vdW-DF2, all of them were too strong. RPBE's error is mostly that of NH₃ and two alkanes, which it binds too weakly or not at all. In rev-vdW-DF2, 7 differences between them of over 0.2 eV (0.61 on average) were 25% off, and 100% had the right sign. So rev-vdW-DF2 missed our pass mark (0.2 eV and 25%, with differences under 50% off and 85% right in sign). Trends between faces are barely tested. No measured case had a halogen, a precursor or a large ligand, or was on Mo or a compound.", "A random 75 early fragments were searched again, about three times as hard and from another seed. In rev-vdW-DF2 that found a state over 0.1 eV lower (3% of a mean formation energy) in 6 of them, by at most 0.8 eV. The larger ones among them had had about 50 to 65 starts on PET-MAD, where later ones have 112."], "first_starts_that_became_something_else_on_PET-MAD": {"SiCH3* + Cl*": 19}, "formation_energy_eV": {"reaction": "CH4(g) + SiH4(g) + HCl(g) → SiClCH3* + 3 H2(g)", "rev-vdW-DF2": -1.22, "r²SCAN+rVV10": -1.26, "optB88-vdW": -1.22, "RPBE": -0.46, "range": "0.80 eV, 77% of their mean size (0.04 eV without RPBE)", "signs": "agree"}, "in_rev-vdW-DF2": {"bonded": "Si to 1 Si and 1 Ta", "bonds_to_the_slab_Å": {"Si5–Si(s)": [2.38], "Si5–Ta(s)": [2.6]}, "own_bonds_Å": {"C1–H2": 1.1, "C1–H3": 1.1, "C1–H4": 1.1, "C1–Si5": 1.88, "Si5–Cl6": 2.11}, "bader_charge_e": -0.06, "bader_charges_e": {"C1": -0.71, "H2": 0.02, "H3": 0.03, "H4": 0.03, "Si5": 1.32, "Cl6": -0.76}, "work_function_eV": {"clean": 4.94, "with_it": 4.87}, "d_band_centre_of_the_bonded_atoms_when_clean_eV": 0.62, "largest_move_of_a_slab_atom_Å": 0.22, "wavenumbers_cm-1": "36 67 88 125 149 185 201 274 472 682 746 783 1224 1389 1398 2931 3008 3029", "poses_and_their_eV_above_it_on_the_structures_mesh": [["Si to 1 Si and 1 Ta", 0.0], ["Si to 1 Si and 1 Ta", 0.03], ["Si to 2 Si and 1 Ta", 0.06], ["Si to 1 Si and 1 Ta", 0.08], ["Si to 1 Si and 1 Ta; Cl to 1 Ta", 0.14]], "structure_Å": "C1 0.00 0.00 3.03; H2 -0.70 -0.74 2.61; H3 -0.59 0.73 3.61; H4 0.70 -0.50 3.72; Si5 0.90 0.89 1.65; Cl6 2.56 1.80 2.58; Ta(s) 0.07 1.44 -0.75; Si(s) 1.69 -0.63 0.00"}, "run_times": ["a search for a fragment's poses with the learned potential PET-MAD (93 atoms): 865 s on 16 vCPUs (Intel Xeon).", "relaxations with a learned potential, and not DFT (93 atoms): 19 s on one shared H100.", "rev-vdW-DF2 relaxation of a slab, 6 runs (87 to 93 atoms): 36 to 478 s each on 16 vCPUs (AMD EPYC, Intel Xeon).", "rev-vdW-DF2 single point on a slab, with a search for lower electronic states, 3 runs (87 to 93 atoms): 24 to 328 s each on 16 vCPUs (AMD EPYC).", "r²SCAN+rVV10 single point on a slab, with a search for lower electronic states, 2 runs (87 to 93 atoms): 135 to 177 s each on 16 vCPUs (AMD EPYC).", "optB88-vdW single point on a slab, with a search for lower electronic states, 2 runs (87 to 93 atoms): 43 to 132 s each on 16 vCPUs (AMD EPYC, Intel Xeon).", "RPBE single point on a slab, with a search for lower electronic states, 2 runs (87 to 93 atoms): 48 to 55 s each on 16 vCPUs (AMD EPYC).", "rev-vdW-DF2 force constants of an adsorbate by finite differences in the DFT code (93 atoms): 741 s on 16 vCPUs (AMD EPYC)."]}